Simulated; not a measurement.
{"material": "amorphous Al₇₀La₃₀ oxide", "family": "amorphous high-κ oxides", "design": {"base": "Al", "second": "La", "second_percent": 30, "third": null, "third_percent": 0, "fourth": null, "fourth_percent": 0, "nitrogen": 0}, "nominal_atomic_percent": {"Al": 28.0, "La": 12.0, "O": 60.0}, "method": "One cell of this glass, which learned potentials quenched from the melt and DFT then relaxed. One cell's values scatter about the glass's. Springs kept the hot anions from pairing. So fast a quench leaves more disorder than a real glass has, and the composition may really crystallise or unmix. VASP then calculated the cells in r²SCAN+rVV10 at one k-point, without spin. A cell counts as relaxed if no force is over 0.15 eV/Å. A learned potential proposes how the ions follow a strain or a field, and directions in which it slides are pinned. That can leave one cell's modulus a fifth too high. The moduli are Voigt's averages, an upper bound. Neighbours are counted within 1.32 times the cation's usual distance to its three nearest anions, and their means are over the cations. The mean bond length averages each kind of bond's median. The formation energy is from the elements' crystals and molecules, whose runs had their own cutoff and k-meshes, with no correction. ε∞ and the Born charges are plain r²SCAN's. The spectrum is VASP's r²SCAN+U, with a U of 3 eV on La's 4f shell, in Dudarev's form. It is of independent electrons on a 2×2×2 mesh, with the empty bands raised by HSE06's shift from r²SCAN+U's levels. Tauc's line is fitted where α is 30,000 to 200,000 per cm, and no gap is given where it ends well below the cells' lowest transitions. The index is at 633 nm, from ε∞ in a finite field, with that spectrum's dispersion.", "check_against_measurements": {"summary": "Against measurements on dense films and bulk glasses of oxides and oxynitrides, this method's mean error, and its root-mean-square error in a change, were: density 1% low and 5% (45 cases); Young's modulus 18% low and 21% (29 cases); index 1% high and 3% (34 cases); dielectric constant κ 3% low and 37% (76 cases); Tauc gap 13% low and 23% (31 cases, and 1 with no value). Over amorphous materials of all sorts, they were 1% high and 2% for 50 bond lengths, and 1% high and 13% for 53 coordination numbers. No formation energy or thermal conductivity was compared. Those cases had no U on La, so the Tauc gap and the index with it haven't been compared with measurements.", "properties": {"density": {"bar": "met", "least_change_taken_as_resolved": "12%"}, "Young's modulus": {"bar": "missed, with an error in a change of 21% (23% among films), against a bar of 11% and 64% for predicting no change", "least_change_taken_as_resolved": "26%"}, "refractive index": {"bar": "missed, with an error in a change of 4.1% among films, against a bar of 3.5% and 19% for predicting no change", "least_change_taken_as_resolved": "7%"}, "dielectric constant κ": {"bar": "missed, with an error in a change of 37% (45% among films), against a bar of 15% and 90% for predicting no change", "least_change_taken_as_resolved": "57%"}, "Tauc gap": {"bar": "missed, with an error in a change of 23%, against a bar of 9% and 39% for predicting no change", "least_change_taken_as_resolved": "26%"}, "mean bond length": {"bar": "missed, with an error in a change of 2.7% among films, against a bar of 2% and 22% for predicting no change", "least_change_taken_as_resolved": "4%"}, "mean coordination number": {"bar": "missed, with an error in a change of 13% (15% among films), against a bar of 10% and 69% for predicting no change", "least_change_taken_as_resolved": "17%"}}}, "known_limit": "In the comparison with measurements, five of nine films with much La or Zr had a calculated κ of 1.6 to 1.8 times the measured one, though two of LaLuO₃ had a third too little. So a rise in κ that comes from adding either may not be real.", "atoms_in_the_cell": {"Al": 28, "La": 12, "O": 60}, "density_g_per_cm3": 4.382, "youngs_modulus_gpa": 113.095, "mean_coordination": 5.15, "mean_bond_length_angstrom": 2.086, "formation_energy_ev_per_atom": -3.408, "static_dielectric_constant": 16.102, "refractive_index": 1.816, "tauc_gap_ev": 5.596, "bulk_modulus_gpa": 103.255, "shear_modulus_gpa": 42.922, "electronic_dielectric_constant": 3.231, "hse06_gap_between_levels_at_gamma_ev": 5.585, "failures": [], "structure_from_the_learned_potential": {"cubic_cell_side_angstrom": 10.872, "positions_angstrom": {"Al": [[4.592, 10.684, 8.871], [10.717, 10.089, 8.121], [3.768, 10.122, 1.174], [3.944, 4.181, 2.014], [1.876, 6.498, 10.391], [3.701, 4.172, 5.371], [6.551, 5.317, 4.792], [9.623, 2.175, 8.343], [6.448, 8.789, 10.404], [7.771, 9.488, 7.267], [7.492, 1.994, 6.48], [3.843, 4.826, 8.671], [6.371, 8.073, 3.168], [7.35, 0.411, 9.403], [8.182, 10.357, 1.56], [4.739, 1.531, 6.184], [5.019, 2.777, 10.188], [4.163, 7.414, 1.481], [2.28, 8.936, 3.823], [3.5, 7.798, 9.053], [10.189, 4.711, 9.541], [10.655, 5.511, 1.544], [4.524, 10.424, 3.928], [2.153, 6.024, 3.594], [8.147, 7.245, 5.844], [1.716, 0.184, 10.482], [0.423, 10.44, 2.176], [1.948, 3.361, 10.705]], "La": [[9.652, 7.862, 3.359], [0.726, 7.047, 6.818], [9.647, 8.082, 10.362], [9.799, 2.295, 0.882], [6.352, 2.095, 3.318], [7.323, 5.241, 1.227], [9.613, 3.987, 4.748], [1.927, 2.292, 7.518], [7.244, 5.427, 8.423], [10.177, 0.267, 5.186], [4.727, 7.773, 6.246], [2.121, 2.116, 3.582]], "O": [[5.966, 2.774, 6.169], [0.287, 4.347, 0.162], [7.0, 7.819, 7.118], [2.477, 3.339, 1.533], [5.273, 3.568, 0.961], [7.678, 5.426, 6.144], [8.494, 3.087, 7.382], [0.012, 1.112, 2.848], [4.034, 0.885, 7.61], [5.804, 1.249, 9.765], [4.358, 3.511, 3.584], [3.403, 7.329, 10.758], [8.574, 4.38, 10.231], [0.59, 9.359, 3.557], [0.475, 9.284, 6.7], [7.224, 7.227, 10.223], [4.905, 5.533, 5.332], [9.725, 4.122, 2.371], [9.122, 9.359, 8.411], [3.107, 4.363, 7.148], [7.185, 7.001, 4.313], [9.987, 6.229, 8.693], [10.86, 3.439, 8.535], [5.49, 0.522, 4.974], [4.441, 6.497, 8.305], [3.317, 2.367, 5.585], [7.612, 9.141, 2.644], [6.237, 9.776, 8.888], [5.44, 4.177, 9.171], [3.918, 9.131, 8.071], [2.865, 10.442, 4.476], [8.798, 1.421, 9.704], [8.364, 1.838, 4.933], [5.156, 8.811, 4.157], [4.561, 0.34, 2.356], [5.764, 6.862, 2.051], [7.97, 1.163, 1.89], [2.408, 7.426, 4.732], [8.563, 9.097, 5.648], [5.123, 8.973, 0.672], [7.221, 4.296, 3.562], [1.022, 1.791, 10.495], [0.513, 6.158, 3.034], [7.529, 0.439, 7.404], [3.206, 8.689, 2.307], [1.802, 7.341, 8.827], [9.879, 9.781, 1.423], [3.32, 2.697, 9.68], [1.914, 10.657, 1.33], [3.348, 5.893, 2.234], [0.418, 2.353, 5.305], [2.52, 4.949, 9.921], [0.637, 9.976, 9.656], [2.156, 4.601, 4.572], [0.551, 6.866, 0.507], [9.14, 6.598, 1.489], [9.792, 6.64, 5.409], [7.693, 10.011, 10.798], [10.587, 0.891, 7.556], [3.454, 10.665, 10.291]]}}, "structure_relaxed_by_dft": {"cubic_cell_side_angstrom": 10.863, "positions_angstrom": {"Al": [[4.595, 10.675, 8.866], [10.713, 10.087, 8.118], [3.771, 10.124, 1.173], [3.937, 4.175, 2.024], [1.862, 6.483, 10.386], [3.709, 4.16, 5.363], [6.547, 5.324, 4.754], [9.62, 2.178, 8.34], [6.436, 8.774, 10.383], [7.752, 9.479, 7.26], [7.48, 2.004, 6.479], [3.845, 4.808, 8.672], [6.366, 8.078, 3.168], [7.352, 0.404, 9.387], [8.174, 10.35, 1.54], [4.737, 1.534, 6.187], [5.014, 2.758, 10.187], [4.145, 7.412, 1.48], [2.277, 8.935, 3.831], [3.488, 7.784, 9.049], [10.181, 4.712, 9.537], [10.646, 5.501, 1.556], [4.528, 10.427, 3.931], [2.153, 6.02, 3.606], [8.14, 7.242, 5.834], [1.726, 0.183, 10.476], [0.428, 10.419, 2.173], [1.945, 3.354, 10.7]], "La": [[9.638, 7.852, 3.35], [0.723, 7.068, 6.802], [9.632, 8.073, 10.35], [9.802, 2.293, 0.892], [6.348, 2.09, 3.297], [7.271, 5.258, 1.181], [9.607, 3.983, 4.752], [1.935, 2.292, 7.505], [7.247, 5.405, 8.394], [10.144, 0.273, 5.184], [4.702, 7.754, 6.243], [2.108, 2.106, 3.581]], "O": [[5.953, 2.789, 6.185], [0.291, 4.355, 0.165], [6.995, 7.803, 7.109], [2.47, 3.334, 1.541], [5.265, 3.553, 0.974], [7.674, 5.415, 6.11], [8.494, 3.095, 7.374], [0.004, 1.093, 2.857], [4.031, 0.881, 7.606], [5.803, 1.237, 9.756], [4.352, 3.511, 3.596], [3.39, 7.311, 10.752], [8.57, 4.368, 10.227], [0.585, 9.343, 3.558], [0.485, 9.294, 6.69], [7.212, 7.204, 10.216], [4.908, 5.534, 5.324], [9.782, 4.087, 2.395], [9.117, 9.356, 8.393], [3.13, 4.341, 7.141], [7.199, 6.999, 4.289], [9.952, 6.227, 8.681], [10.857, 3.441, 8.537], [5.495, 0.541, 4.969], [4.426, 6.479, 8.297], [3.315, 2.356, 5.576], [7.602, 9.151, 2.64], [6.243, 9.766, 8.863], [5.441, 4.173, 9.191], [3.921, 9.12, 8.075], [2.863, 10.45, 4.464], [8.793, 1.416, 9.694], [8.346, 1.845, 4.929], [5.161, 8.815, 4.171], [4.57, 0.347, 2.356], [5.744, 6.869, 2.056], [7.959, 1.169, 1.864], [2.417, 7.425, 4.742], [8.551, 9.094, 5.638], [5.112, 8.967, 0.659], [7.205, 4.304, 3.515], [1.02, 1.788, 10.494], [0.517, 6.171, 3.036], [7.528, 0.446, 7.392], [3.203, 8.689, 2.314], [1.791, 7.321, 8.82], [9.869, 9.777, 1.415], [3.318, 2.689, 9.675], [1.922, 10.653, 1.337], [3.34, 5.884, 2.239], [0.412, 2.351, 5.308], [2.516, 4.937, 9.915], [0.647, 9.961, 9.65], [2.154, 4.598, 4.583], [0.536, 6.863, 0.509], [9.122, 6.558, 1.502], [9.785, 6.638, 5.404], [7.688, 9.99, 10.774], [10.578, 0.894, 7.553], [3.461, 10.662, 10.288]]}}, "run_times": ["melt and quench on the learned potential PET-MAD-S 1.6 (with VASP's single points, to correct its pressure), 6 runs (100 atoms): 3,634 to 8,168 s each on 4 vCPUs (AMD EPYC, Intel Xeon).", "r²SCAN+rVV10 relaxation in VASP, 6 runs (100 atoms): 486 to 1,492 s each on 16 vCPUs (AMD EPYC).", "r²SCAN response to a field in VASP, 4 runs (100 atoms): 1,799 to 2,536 s each on 16 vCPUs (AMD EPYC).", "r²SCAN+rVV10 force constants in VASP, 4 runs (100 atoms): 505 to 909 s each on 16 vCPUs (AMD EPYC).", "r²SCAN+rVV10 elastic constants in VASP, 5 runs (100 atoms): 1,264 to 2,963 s each on 16 vCPUs (AMD EPYC, Intel Xeon).", "HSE06 levels in VASP, 4 runs (100 atoms): 144 to 314 s each on 16 vCPUs (AMD EPYC, Intel Xeon).", "r²SCAN+rVV10 elastic constants in VASP, with no result: 1,528 s on 16 vCPUs (AMD EPYC).", "r²SCAN+U levels in VASP, 4 runs (100 atoms): 168 to 258 s each on 4 vCPUs (AMD EPYC, Intel Xeon).", "r²SCAN+U optical spectrum in VASP, 4 runs (100 atoms): 538 to 916 s each on 16 vCPUs (AMD EPYC, Intel Xeon)."]}